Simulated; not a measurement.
{"formula": "Au3Zn2Al", "space_group": "Cmmm", "property": "plasma frequency and Fermi velocity", "method": {"name": "r²SCAN", "program": "The DFT code and BoltzTraP2 26.3.1", "known_error": "In our tests on 28 metals, its plasma frequencies missed the measured ones by 13% in the median and were mostly too high, most of all in the magnets Fe and FeSn, at 1.7 and 2.6 times the measured."}, "notes": ["BoltzTraP2 interpolated the bands from 2356 irreducible k-points. The sums over the Fermi surface are at 300 K, without spin–orbit coupling. The plasma frequency is Drude's, unscreened. All electrons are taken to have one mean free path λ, which isn't calculated. Correlations that make electrons heavier are left out."], "values": {"plasma_frequency_eV": 8.28, "rms_fermi_velocity_1e5_m_per_s": 13.9, "resistivity_times_mean_free_path_1e-16_ohm_m2": 10.4, "lowest_plasma_frequency_eV": 7.98, "highest_plasma_frequency_eV": 8.67, "resistivity_times_mean_free_path_along_best_axis_1e-16_ohm_m2": 9.54, "resistivity_times_mean_free_path_along_worst_axis_1e-16_ohm_m2": 11.1}, "structure": {"cell": {"a": 4.467, "b": 13.419, "c": 3.15}, "sites": [["Au", "2a", 0, 0, 0], ["Au", "4i", 0, 0.3378, 0], ["Zn", "4j", 0, 0.1707, 0.5], ["Al", "2c", 0.5, 0, 0.5]], "relaxed_in": "r²SCAN", "starting_structure": "a calculated one from the Alexandria database"}, "ground_state": {"method": "r²SCAN", "program": "dft", "energy_above_hull_meV_per_atom": 39, "magnetic_order": "none"}, "notes_on_the_results": {"notes": ["The plasma frequency is 8.67 eV along a, 8.18 along b and 7.98 along c, with a root mean square of 8.28. On their own k-mesh, these sums have 0.21 states per eV and atom at the Fermi level.", "The resistivity times λ is 9.54 × 10⁻¹⁶ Ω m² along a, 10.6 along b and 11.1 along c, with a harmonic mean of 10.4."]}, "run_times": {"this_property": ["r²SCAN single point with band energies, 4 runs (6 atoms, 432 k-points): from 14 s (bands at 149 k-points) to 18 s (bands at 320 k-points) on 4 vCPUs (AMD EPYC), summing to 66 s.", "r²SCAN single point with band energies, 4 runs (6 atoms, 432 k-points): from 8 s (bands at 351 k-points) to 15 s (bands at 1,178 k-points) on 16 vCPUs (AMD EPYC), summing to 46 s.", "BoltzTraP2, band interpolation and Boltzmann transport, 4 runs (6 atoms, 6 bands): from 9 s (351 irreducible k-points) to 49 s (2,356 irreducible k-points) on 4 vCPUs (AMD EPYC), summing to 84 s.", "Together these used 22 vCPU-minutes."]}}